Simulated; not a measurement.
{"formula": "KY3F10", "space_group": "Fm-3m", "property": "relaxed structure and formation energy", "method": {"name": "r²SCAN", "program": "dft", "known_error": "On oxides and halides in our tests, it missed measured formation enthalpies by 0.07 eV per atom and volumes by 1% on average. Its competing phases and elements may have used any of our builds. Put on one zero, their energies agreed within 0.13 meV per atom in nine of ten, but about one magnetic run in fifty ended in another state."}, "notes": ["A learned potential took the relaxation's first steps, and DFT finished it. No distortion of lower symmetry was looked for, except any that an order of spins or orbitals brings, so the crystal may be unstable against one.", "The hull is built from a list of measured and predicted phases of these elements, in the same method. Most of those were relaxed by a learned potential and then loosely by DFT, which in a few left the potential's cell as it was.", "In our tests the cohesive energies of 22 transition metals missed by 0.4 eV per atom on average, and a compound carries its elements' errors in proportion.", "A label such as F1 counts that element's sites, in the structure's order.", "The formation energy is relative to bcc K, hcp Y (ferromagnetic in r²SCAN, unlike the real metal; the moments lower that metal by about 40 meV per Y atom) and F₂ molecules.", "The gap of a halide in r²SCAN is typically 25 to 35% too narrow, by our tests."], "structure": {"cell": {"a": 11.54}, "sites": [["K", "8c", 0.25, 0.25, 0.25], ["Y", "24e", 0.2599, 0, 0], ["F", "32f", 0.3879, 0.3879, 0.3879], ["F", "48h", 0, 0.1659, 0.1659]], "relaxed_in": "r²SCAN", "before_relaxation": {"source": "a measured one from the Crystallography Open Database", "space_group": "Fm-3m", "cell": {"a": 11.544}, "sites": [["K", "8c", 0.25, 0.25, 0.25], ["Y", "24e", 0.2592, 0, 0], ["F", "32f", 0.3879, 0.3879, 0.3879], ["F", "48h", 0, 0.1659, 0.1659]]}}, "values": {"formation_energy_eV_per_atom": -4.301, "energy_above_hull_meV_per_atom": 0, "cohesive_energy_eV_per_atom": 5.87, "band_gap_eV": 7.64, "gap_is_direct": true, "least_direct_gap_eV": 7.64, "density_g_per_cm3": 4.29, "volume_Å3_per_atom": 13.72, "magnetic_order": "none", "dimensions_of_bonding": 3, "is_polar": false, "nearest_neighbours_Å": {"Y–F": 2.2, "K–F": 2.76}, "neighbours": {"K": "16 F (4 at 2.76 and 12 at 3.19 Å)", "Y": "8 F (4 at 2.20 and 4 at 2.35 Å) [YF₈ square antiprism]", "F1": "3 Y at 2.35 Å and 1 K at 2.76 Å", "F2": "2 Y at 2.20 Å (149° apart) and 2 K at 3.19 Å"}, "shortest_distances_of_other_pairs_Å": {"Y–Y": 3.92}, "lowest_mixture_of_other_formulas": [{"formula": "KY2F7", "space_group": "C2/m", "share_of_atoms": 0.714, "formation_energy_eV_per_atom": -4.224, "structure_is_from": "the Materials Project"}, {"formula": "YF3", "space_group": "Pnma", "share_of_atoms": 0.286, "formation_energy_eV_per_atom": -4.486, "structure_is_from": "the Materials Project"}], "energy_above_that_mixture_meV_per_atom": -2}, "measured": ["Measured at an unlisted temperature: a = 11.544 Å (McMillen et al., Acta Crystallographica B, 2015; COD 2107296). The relaxed volume is 0.1% smaller. In the measured cell, the relaxed fractional coordinates put every atom within 0.01 Å of its measured place.", "Measured: density 4.28 g/cm³ (cubic, 300 K).", "Measured: volume 13.77 Å³/atom (293 K, diffraction)."], "notes_on_the_results": {"notes": ["Through its 8 F, Y shares edges with 4 Y, and corners with 4 Y. That count leaves out K.", "Learned potentials relaxed some other structures of this formula and put them higher, and DFT didn't calculate them. The nearest is in space group R3m, and is estimated to lie about 200 meV per atom higher.", "The relaxed crystal is itself among the listed phases, one from the Materials Project, and the Materials Project or the COD lists a sample in its space group.", "No moments survive from a start with parallel spins.", "The band gap is direct, at Γ."]}, "run_times": {"relaxation_and_ground_state": ["r²SCAN single point, 2 runs (28 atoms): 15 s (3×3×3 k-mesh, spin-polarised) and 15 s (5×5×5 k-mesh) on 4 vCPUs (AMD EPYC).", "r²SCAN relaxation (28 atoms, 3×3×3 k-mesh, 5 steps): 15 s on 4 vCPUs (AMD EPYC).", "r²SCAN single point with band energies (28 atoms, 3×3×3 k-mesh, bands at 22 k-points): 7 s on 16 vCPUs (AMD EPYC).", "r²SCAN single point with band energies (28 atoms, 3×3×3 k-mesh, bands at 2 k-points): 10 s on 4 vCPUs (AMD EPYC).", "Together these used 5.5 vCPU-minutes."]}}